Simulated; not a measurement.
{"formula": "InICl2", "space_group": "C2/m", "property": "electric field gradients and quadrupole couplings", "method": {"name": "r²SCAN+rVV10", "program": "dft", "known_error": "In our tests on 74 crystals, 83 quadrupole couplings of various elements lay typically 10% from the measured ones, and within 25% four times in five, though small ones can be far off."}, "notes": ["The gradients are for atoms at rest. Vzz is the tensor's principal value of largest size. A coupling is the size of eQVzz/h, for the isotope's tabulated quadrupole moment Q (Stone, IAEA, INDC(NDS)-0833, 2021).", "Spin–orbit coupling is left out, which can move the gradients at and beside In and I. In our tests it moved some heavy elements' by next to nothing, and Bi's in Bi₂Se₃ by over half.", "The remaining notes are on the crystal's structure and ground state.", "The gap of a halide in r²SCAN+rVV10 is typically 25 to 35% too narrow, by our tests.", "With spin–orbit coupling a gap in r²SCAN+rVV10 is usually too narrow, so it needn't be nearer the real one than the gap without."], "structure": {"cell": {"a": 6.423, "b": 12.177, "c": 6.425, "beta": 101.76}, "sites": [["In", "4g", 0, 0.1666, 0], ["I", "4i", 0.2229, 0, 0.2738], ["Cl", "8j", 0.2199, 0.3148, 0.2285]], "relaxed_in": "r²SCAN+rVV10", "starting_structure": "a calculated one from the Open Quantum Materials Database"}, "values": {"sites": {"In": {"Vzz_1e21_V_per_m2": 0.98, "asymmetry": 0.33, "isotope": "115In", "quadrupole_coupling_size_MHz": 18.3, "highest_NQR_line_MHz": 3.02}, "I": {"Vzz_1e21_V_per_m2": -47.5, "asymmetry": 0.34, "isotope": "127I", "quadrupole_coupling_size_MHz": 791, "highest_NQR_line_MHz": 232}, "Cl": {"Vzz_1e21_V_per_m2": -12.1, "asymmetry": 0.52, "Vzz_axis": "at 90° to its shortest bond (to In)", "isotope": "35Cl", "quadrupole_coupling_size_MHz": 23.8, "highest_NQR_line_MHz": 12.4}}}, "ground_state": {"method": "r²SCAN+rVV10", "program": "dft", "energy_above_hull_meV_per_atom": 2, "magnetic_order": "none"}, "notes_on_the_results": {"notes": ["By Löwdin's projections, Cl's p orbital along the axis of Vzz holds 1.94 electrons, and the two across it 1.73 each on average. These counts move charge from anions to cations, so they compare only between sites with like neighbours, and to about 0.03 electron. In our tests such counts followed large changes of a gradient, but not always those of about 10%."]}, "run_times": {"this_property": ["r²SCAN+rVV10 single point with electric field gradients (8 atoms, 162 k-points): 24 s on 4 vCPUs (Intel Xeon).", "r²SCAN+rVV10 single point (8 atoms, 162 k-points): 46 s on 4 vCPUs (Intel Xeon).", "Together these used 4.7 vCPU-minutes."]}}